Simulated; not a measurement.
{"formula": "LiGaTe2", "space_group": "I-42d", "property": "relaxed structure and ground state", "method": {"name": "r²SCAN0", "program": "dft", "in_general": "The crystal is relaxed with density functional theory in a plane-wave PAW code, using r²SCAN0, a hybrid of r²SCAN with a quarter of exact exchange, with spin. DFT starts from a learned potential's guess (PET-MAD or PET-OMat) where that lies near the starting structure, and from the starting structure too where the guess goes far. A few collinear magnetic orders are tried wherever a moment survives, and the relaxation keeps the starting symmetry unless such an order lowers it. All this is at 0 K, for perfectly ordered crystals, without zero-point energy, spin–orbit coupling, a Hubbard U or long-range dispersion forces. Here r²SCAN relaxes each crystal first and searches its magnetic orders. r²SCAN0 then relaxes it again on a coarser k-mesh, and its energy is corrected to the usual mesh by the change that r²SCAN shows between the two. In HSE06, where we tested it, that leaves an error of about 2 meV per atom in an insulator, and up to 20 in a metal. Where both functionals give a crystal no moments and a gap of over 0.15 eV, and r²SCAN shows that the coarser mesh displaces its structure, that is corrected in the same way.", "caveats": ["Here k is in the reciprocal axes of the conventional cell. r²SCAN0 is meant for wide gaps. In our tests, those that it put under 5 eV were 0.8 eV too wide on average.", "Spin–orbit coupling, which is left out, may narrow this gap. In our tests on 257 tellurides, pooled over methods from PBE and r²SCAN to hybrids and G₀W₀, it took 0.2 eV off the gap in the median, and up to 0.6."]}, "values": {"volume_Å3_per_atom": 29.63, "density_g_per_cm3": 4.65, "formation_energy_eV_per_atom": -0.834, "band_gap_eV": 3.39, "least_direct_gap_eV": 3.56, "magnetic_order": "none"}, "structure": {"cell": {"a": 6.354, "c": 11.743}, "sites": [["Li", "4a", 0, 0, 0], ["Ga", "4b", 0, 0, 0.5], ["Te", "8d", 0.2688, 0.25, 0.125]], "relaxed_in": "r²SCAN0", "starting_structure": "a calculated one from the Materials Project", "before_relaxation": {"space_group": "I-42d", "cell": {"a": 6.357, "c": 11.859}, "sites": [["Li", "4a", 0, 0, 0], ["Ga", "4b", 0, 0, 0.5], ["Te", "8d", 0.2661, 0.25, 0.125]]}}, "notes_on_the_results": {"notes": ["Relaxed LiGaTe₂: space group I-42d, 8 atoms in the primitive cell, 29.63 Å³ per atom, 4.65 g/cm³", "Neighbours: Li has 4 Te at 2.76 Å [LiTe₄ tetrahedron, angles 106 to 116°]. Ga has 4 Te at 2.61 Å [GaTe₄ tetrahedron]. Te has 2 Ga at 2.61 Å and 2 Li at 2.76 Å.", "Formation energy: −0.834 eV per atom, from bcc Li (space group Im-3m), α-Ga (space group Cmce) and trigonal Te (space group P3_121).", "Magnetism: no moments.", "r²SCAN had relaxed the crystal to 30.04 Å³ per atom.", "Band gap (r²SCAN0): 3.39 eV, indirect, from Γ to the zone-boundary point k = (0, 0, 1). The least direct gap is 3.56 eV, at Γ. Spin–orbit coupling, which is left out, may narrow this gap. In our tests on 257 tellurides, pooled over methods from PBE and r²SCAN to hybrids and G₀W₀, it took 0.2 eV off the gap in the median, and up to 0.6. On this structure r²SCAN's gap is 2.11 eV, and its least direct gap is 2.28 eV. Here k is in the reciprocal axes of the conventional cell. r²SCAN0 is meant for wide gaps. In our tests, those that it put under 5 eV were 0.8 eV too wide on average."]}, "run_times": {"this_calculation": ["r²SCAN single point, 4 runs (8 atoms): from 5 s (3×3×3 k-mesh) to 12 s (36 k-points, spin-polarised) on 4 vCPUs, summing to 34 s.", "r²SCAN relaxation (8 atoms, 36 k-points, 5 steps): 14 s on 4 vCPUs (Intel Xeon Platinum 8488C).", "r²SCAN0 relaxation (8 atoms, 3×3×3 k-mesh, 5 steps): 41 s on 16 vCPUs (Intel Xeon).", "r²SCAN single point with band energies, 2 runs (8 atoms, 36 k-points): 8 s (bands at 24 k-points) and 13 s (bands at 49 k-points) on 4 vCPUs (AMD EPYC).", "r²SCAN0 single point with band energies (8 atoms, 75 k-points, bands at 3 k-points): 44 s on 16 vCPUs (Intel Xeon).", "Together these used 27 vCPU-minutes."]}}